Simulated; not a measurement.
{"formula": "Ca3(SeO4)(TeO3)2", "space_group": "P2_1", "property": "effective masses", "method": {"name": "r²SCAN without spin–orbit coupling or phonons, as the bare bands' conductivity masses, averaged over each edge's carriers at 300 K", "program": "The DFT code and BoltzTraP2 26.3.1", "known_error": "We have no test on bands as narrow as its holes', whose masses depend strongly on the functional, and whose real carriers often hop as small polarons, while in our tests the electrons' masses of 12 semiconductors were 8% off HSE06's."}, "notes": ["A carrier's mass is the harmonic mean over directions.", "The distance to the next band is the least at one k-point, among the states within 0.1 eV of the edge.", "A density-of-states mass gives the effective density of states at 300 K, and can lie under the conductivity mass where a band isn't parabolic.", "Coordinates of k are in the reciprocal axes of the conventional cell.", "The remaining notes are on the crystal's structure and ground state.", "The gap in r²SCAN is typically 20 to 30% too narrow, by our tests."], "structure": {"cell": {"a": 8.39, "b": 5.62, "c": 11.168, "beta": 108.38}, "sites": [["Ca", "2a", 0.0094, 0, 0.1328], ["Ca", "2a", 0.0405, 0.4331, 0.3934], ["Ca", "2a", 0.3239, 0.4759, 0.1996], ["Te", "2a", 0.2649, 0.9856, 0.952], ["Te", "2a", 0.2945, 0.9595, 0.4346], ["Se", "2a", 0.3498, 0.4757, 0.7196], ["O", "2a", 0.0863, 0.8832, 0.8157], ["O", "2a", 0.123, 0.063, 0.4944], ["O", "2a", 0.1607, 0.2282, 0.0181], ["O", "2a", 0.1787, 0.7299, 0.3176], ["O", "2a", 0.2134, 0.3708, 0.7843], ["O", "2a", 0.2139, 0.753, 0.0541], ["O", "2a", 0.252, 0.5935, 0.5806], ["O", "2a", 0.2411, 0.2015, 0.3126], ["O", "2a", 0.4662, 0.6826, 0.8113], ["O", "2a", 0.4688, 0.2561, 0.6997]], "relaxed_in": "r²SCAN", "starting_structure": "a calculated one from the Open Quantum Materials Database"}, "values": {"electron_mass_mₑ": 2.2, "electron_masses_by_direction_mₑ": {"at 6° from the normal to the ab plane": 1.4, "at 6° from a": 3.0, "along b": 3.3}, "electron_density_of_states_mass_mₑ": 3.3, "effective_density_of_conduction_states_at_300_K_per_cm3": 1.5e+20, "conduction_bottom_at": "near k = (0.5, 0.36, 0)", "distance_to_the_next_conduction_band_eV": 0.0, "hole_mass_mₑ": 7.1, "hole_masses_by_direction_mₑ": {"along b": 3.5, "at 5° from the normal to the ab plane": 9.5, "at 5° from a": 30}, "hole_density_of_states_mass_mₑ": 4.9, "effective_density_of_valence_states_at_300_K_per_cm3": 2.7e+20, "valence_top_at": "zone-boundary point k = (0, 0, 0.5)", "distance_to_the_next_valence_band_eV": 0.16}, "ground_state": {"method": "r²SCAN", "program": "dft", "energy_above_hull_meV_per_atom": 21, "magnetic_order": "none"}, "run_times": {"this_property": ["r²SCAN single point with band energies, 6 runs (32 atoms, 24 k-points): from 21 s (bands at 39 k-points) to 2.8 min (bands at 320 k-points) on 16 vCPUs, summing to 9.6 min.", "BoltzTraP2, band interpolation and Boltzmann transport (32 atoms, 7 bands, 486 irreducible k-points): 23 s on 4 vCPUs (AMD EPYC).", "Together these used 2.6 vCPU-hours."]}}